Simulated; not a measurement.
{"formula": "Y3GeO7", "space_group": "C222_1", "property": "quasiparticle band gap", "method": {"name": "G₀W₀ from r²SCAN, without phonons or spin–orbit coupling", "program": "VASP 6.6.1", "known_error": "We have no test on such magnets, and in our tests on 16 magnetic insulators of 3d metals, G₀W₀ from r²SCAN missed the measured gap, mostly an optical one, by 0.35 eV on average and by 1.1 at worst, and was usually too narrow. Our tests of G₀W₀ on magnets broadened the response by 0.4 eV, and not by 0.1 as here, and didn't use VASP's spectral method."}, "notes": ["VASP gives the quasiparticle levels, in the ground state's magnetic order, and our own scripts extrapolate them in k-points and basis and interpolate them between k-points.", "Coordinates of k are in the reciprocal axes of the conventional cell.", "The remaining notes are on the crystal's structure and ground state.", "r²SCAN can choose the wrong magnetic order, or give one to a crystal that really has none."], "caution": "Some of these results are doubtful; see the notes after them.", "values": {"band_gap_eV": 1.57, "gap_type": "direct, or nearly so", "valence_top_at": "zone-boundary point k = (0, 1, 0)", "conduction_bottom_at": "zone-boundary point k = (0, 1, 0)", "least_direct_gap_eV": 1.57, "numerical_error_eV": 0.07, "band_gap_with_spin_orbit_eV": null, "band_gap_in_r²SCAN_eV": 0.41, "distance_between_the_two_spins'_valence_tops_eV": 0.12, "distance_between_the_two_spins'_conduction_bottoms_eV": 4.47, "quasiparticle_weight_at_valence_top": 0.69, "quasiparticle_weight_at_conduction_bottom": 0.62}, "structure": {"cell": {"a": 7.468, "b": 10.108, "c": 7.345}, "sites": [["Y", "4a", 0.0271, 0, 0], ["Y", "8c", 0.2289, 0.272, 0.7549], ["Ge", "4a", 0.4863, 0, 0], ["O", "4b", 0, 0.134, 0.25], ["O", "4b", 0, 0.5609, 0.25], ["O", "4b", 0, 0.8625, 0.25], ["O", "8c", 0.189, 0.3874, 0.0317], ["O", "8c", 0.1964, 0.3749, 0.4744]], "relaxed_in": "r²SCAN", "starting_structure": "a calculated one from the Alexandria database"}, "ground_state": {"method": "r²SCAN", "program": "our DFT code", "energy_above_hull_meV_per_atom": 92, "band_gap_eV": 0.41, "magnetic_order": "ferromagnetic", "kind_of_order_is_decided_in_this_method": false}, "notes_on_the_results": {"notes": ["Both edges belong to the minority spin.", "Other k-points, in another valley or along a flat band, lie so near an edge in energy that whether the gap is direct is too close to tell.", "The valence top of the minority spin lies 0.12 eV above the other spin's, and the conduction bottom of the minority spin lies 4.47 eV below the other spin's. The two bottoms lie 4.31 eV apart in r²SCAN.", "By their charge within the atoms' spheres, the states at the top are 77% O p, and those at the bottom 70% O p. Those at the other spin's bottom are 20% Ge s, 15% O p and 12% O s. At the k-points that were calculated, the lowest empty level with 35% or more of its charge in d orbitals lies 5.20 eV above the bottom. It has 35% in them, with most on Y. In r²SCAN that margin is 5.04 eV. The bands are mixed, so counting d levels from another share moves G₀W₀'s margin, to 7.28 eV from 50%. In these runs r²SCAN's own gap is 0.41 eV. The electrons' permittivity ε∞, in the RPA on r²SCAN's orbitals, is 5.1 on the finest mesh. The quasiparticles' weights Z are 0.69 at the top and 0.62 at the bottom.", "Convergence: meshes of 4 and 8 k-points, with the screening and the empty bands cut off at 100 eV, put the two edge states 1.46 eV apart. Extrapolating the mesh changes that by 0.00 eV, and extrapolating the basis by +0.11 eV. These steps are numerical, and only their sum is G₀W₀'s gap. The basis's effect was found on a coarse mesh, with cutoffs of up to 320 eV, and carried to these states by a fit on their orbitals. The gap's numerical error is about ±0.07 eV, mostly from the basis. The error of the conduction bottoms' distance is about ±0.07 eV.", "What spin–orbit coupling adds isn't given, since the runs for it didn't converge.", "The main G₀W₀ runs broaden the response by 0.1 eV, on 512 frequencies, and find the self-energy by VASP's spectral method, with their GW step on an unpatched build. Those for the basis's effect, of which only the differences are used, broaden it by 0.4 eV, on 128, without that method. The numerical error has no term for either broadening, which can leave the gap too wide where the starting gap is narrow.", "The numerical error leaves out that of the integral over frequency in the basis's runs, which is least accurate for empty d levels.", "The remaining notes are on the crystal's structure and ground state.", "The magnetic order is undecided, since the lowest states are too close to rank with confidence.", "The gap depends on the order: in r²SCAN and on the same k-points, another state, with opposed spins and no net moment, has a gap that is 0.09 eV wider."]}, "run_times": {"this_property": ["VASP, G₀W₀@r²SCAN quasiparticle energies with their ground state, 3 runs (22 atoms, 720 bands, 100 eV screening cutoff, spin-polarised): from 3.9 min (1 k-point) to 81 min (2×2×2 k-mesh) on 16 vCPUs (AMD EPYC), summing to 2.0 h.", "VASP, G₀W₀@r²SCAN quasiparticle energies with their ground state, 2 runs (22 atoms, 1 k-point, spin-polarised): 19 min (2,752 bands, 260 eV screening cutoff) and 31 min (3,712 bands, 320 eV screening cutoff) on 32 vCPUs (Intel Xeon).", "VASP, r²SCAN band energies with and without spin–orbit coupling, including their ground state (22 atoms, 1 k-point, spin-polarised): 12 min on 16 vCPUs (AMD EPYC).", "Together these used 62 vCPU-hours."]}}